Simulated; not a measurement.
{"step": "HCOOH* → HCO* + OH*", "covered_by": "(EtCp)*, 4 in the cell, or 2.3 a nm²", "abbreviations": {"EtCp": "ethylcyclopentadienyl, C7H9"}, "face": "Mo(110)", "about": "Part of a network of reactions for the thermal atomic layer deposition of Mo on itself. The slab was cut from the crystal at rev-vdW-DF2's lattice (a = 3.149 Å), and is 6.7 Å thick, with its lowest 50% of atoms held. In rev-vdW-DF2's tests of this slab with Cl, CO and an adatom, a finer k-mesh than the energies' moved an energy of adsorption by up to 0.03 eV (1.5%), a wider cell (where the site was the same) by 0.02 eV (0.8%), and more held layers by 0.02 eV (0.9%), where the percentages are of those energies' mean size. ", "method": "Plane-wave PAW DFT in our DFT code. rev-vdW-DF2 made the structures and vibrations, from starts that learned potentials proposed, and r²SCAN+rVV10, optB88-vdW and RPBE are single points on those structures. optB88-vdW is close kin to rev-vdW-DF2, so their agreement shows little. RPBE has no dispersion, so it binds large fragments too weakly, to the slab and to each other. A star marks what is adsorbed. Energies are electronic, with no zero-point energy unless they say so. PET-MAD ran with D3 dispersion. The slab is Mo100, with its lowest 50 atoms held, in a cell of 1.75 nm² by 25 Å, with a dipole correction. Its k-mesh is 2×2 shifted for structures and 3×3 for energies, which are extrapolated from a Gaussian smearing of 0.2 eV. Each energy had a search for lower electronic states. rev-vdW-DF2's also tested for a magnet, and the other methods have spin only where it found one. In a bond or a structure the slab's atoms are marked (s) and the layer's (l), and z is from the slab's highest atom under the layer alone. Atoms count as bonded within 1.22 times the sum of their covalent radii plus 0.1 Å, and hollows of different stacking aren't told apart. Wavenumbers are with the slab held still, so by the reduced mass the stretch of a bond to one of its atoms is too low, by up to about half where that atom is much the lighter. The layer is held still too, so the stretch of a heavy atom's bond to one of its light atoms can be several times too low. The layer's copies are spectators, and whatever the equation names is added to them. Every structure has that same count, which stay whole on the slab but are arranged anew, and its energy is taken against the layer alone, as its own search arranged it, which needn't be the lowest way. What is added can squeeze the spectators into the rest of a small cell, which can cost more than on a wide face at this coverage. Only a metal atom that is added, bare or in a complex, may bond to spectators, and not if one of its ligands is their like. Any other bond to one counts as another species, and so as another step. Whether such a layer would form, or last at a process's temperature, isn't tested here. Each reactant and product is at its lowest found, in a cell of its own with the whole layer.", "the_layer_alone_in_rev-vdW-DF2": {"copies_by_their_bonds": {"C to 1 Mo; C to 2 Mo (×4)": 3, "C to 1 Mo (×2); C to 2 Mo; C to 3 Mo (×2)": 1}}, "search": "The learned potential PET-MAD began 18 scans and 40 guesses with the bonds half made, tried tops in 64 further arrangements of the spectators, and refined the lowest. DFT tried 3 of its lowest paths, and a lower one may exist. Moves between sites, of the spectators too, are taken to be faster than the step.", "known_errors": ["Against 15 barriers of small molecules on Ru, Rh, Ir and NiAl, derived from measurements (three are those of functionals that match molecular beams, one of them RPBE), the mean absolute error was 0.41 eV (46% of the mean size) in rev-vdW-DF2, 0.50 (55%) in r²SCAN+rVV10, 0.35 (39%) in optB88-vdW and 0.16 (18%) in RPBE. On average rev-vdW-DF2 put the 7 from the gas 0.56 eV (77%) too low, the 5 splittings on the surface 0.29 eV (31%) too low and the 3 recombinations 0.28 eV (22%) too high. In rev-vdW-DF2, 29 differences between them of over 0.2 eV (0.87 on average) were 58% off, and 86% had the right sign. So rev-vdW-DF2 missed our pass mark (0.2 eV and 25%, with differences under 50% off and 85% right in sign). RPBE met it. Trends between faces are barely tested. No measured case had a halogen, a precursor or a large ligand, or was on Mo or a silicide.", "That check is of clean faces. Among spectators only two values were checked, water's binding among O on Ru and CO's barrier to burning among O on Rh (with 0.44 of a layer, against the measured 0.5), and the mean absolute error was 0.18 eV (20% of the mean size) in rev-vdW-DF2, 0.33 (37%) in r²SCAN+rVV10, 0.18 (21%) in optB88-vdW and 0.27 (30%) in RPBE. These are too few for a pass.", "A lower arrangement may exist. A fragment that is no step's reactant has seldom had such a start.", "Of 161 random states and tops on covered faces, a search twice as long from another seed found one lower by over 0.1 eV for 29 (18%), by 1.12 eV at most, and only a higher one for 25. It found one for 1 of the 2 that had none.", "In 14 random cases with no spin in the narrower cells, VASP's r²SCAN+rVV10 gave the saddles' heights over their two ends within 0.008 eV of this program's on average (1.0% of their mean size), and 0.04 eV at worst."], "outcome": "The top is a saddle that was converged on DFT's forces, with a negative curvature along its mode. DFT relaxations from its two sides gave the structures before and after it. Those could stop at 0.05 eV/Å, so either may be a shelf and no true minimum.", "top_above_the_reactants_eV": {"covered": {"rev-vdW-DF2": 0.36, "r²SCAN+rVV10": 0.22, "optB88-vdW": 0.42, "RPBE": 1.0, "range": "0.78 eV, 156% of their mean size (0.20 eV without RPBE)"}, "clean": {"rev-vdW-DF2": 0.25, "r²SCAN+rVV10": 0.28, "optB88-vdW": 0.22, "RPBE": 0.21}}, "top_above_the_free_molecule_eV": {"covered": {"rev-vdW-DF2": -1.12, "r²SCAN+rVV10": -1.49, "optB88-vdW": -1.14, "RPBE": 0.57, "range": "2.06 eV, 191% of their mean size (0.37 eV without RPBE)", "signs": "differ, but only by RPBE's"}, "clean": {"rev-vdW-DF2": -1.44, "r²SCAN+rVV10": -1.65, "optB88-vdW": -1.5, "RPBE": -0.46}}, "top_above_the_products_eV": {"covered": {"rev-vdW-DF2": 1.65, "r²SCAN+rVV10": 1.63, "optB88-vdW": 1.73, "RPBE": 1.77, "range": "0.14 eV, 8% of their mean size (0.10 eV without RPBE)"}, "clean": {"rev-vdW-DF2": 1.75, "r²SCAN+rVV10": 1.91, "optB88-vdW": 1.72, "RPBE": 1.6}}, "reaction_energy_eV": {"covered": {"rev-vdW-DF2": -1.29, "r²SCAN+rVV10": -1.41, "optB88-vdW": -1.31, "RPBE": -0.77, "range": "0.64 eV, 54% of their mean size (0.12 eV without RPBE)", "signs": "agree"}, "clean": {"rev-vdW-DF2": -1.5, "r²SCAN+rVV10": -1.63, "optB88-vdW": -1.49, "RPBE": -1.39}}, "rise_of_the_top_from_the_clean_face_eV": {"rev-vdW-DF2": 0.32, "r²SCAN+rVV10": 0.16, "optB88-vdW": 0.36, "RPBE": 1.03, "range": "0.87 eV, 186% of their mean size (0.20 eV without RPBE)", "signs": "agree"}, "rates": {"about": "By transition-state theory, at kT/h over the highest in free energy of the top and the two sides, with no tunnelling, diffusion or count of equivalent paths. Where two fragments meet, a constant is per site, and is to be multiplied by both coverages. The adsorbate's atoms vibrate harmonically on a rigid slab, with imaginary modes and those under 50 cm⁻¹ raised to that, which understates the entropy of what is loosely bound. They leave out the layer's own vibrations and the entropy of its arrangements.", "°C": [200, 300, 400], "forward": {"rev-vdW-DF2_zero_point_change_to_the_top_eV": -0.07, "rev-vdW-DF2_prefactor_over_the_top_at_300_°C_per_s": "1.0e+13", "log10_rate_constant_per_s": {"rev-vdW-DF2": [9.8, 10.4, 10.9], "r²SCAN+rVV10": [11.3, 11.7, 11.9], "optB88-vdW": [9.2, 9.9, 10.4], "RPBE": [3.1, 4.9, 6.1], "range": [8.2, 6.8, 5.8], "range_without_RPBE": [2.1, 1.8, 1.5]}}, "backward": {"rev-vdW-DF2_zero_point_change_to_the_top_eV": 0.0, "rev-vdW-DF2_prefactor_over_the_top_at_300_°C_per_s": "1.4e+13", "log10_rate_constant_per_s": {"rev-vdW-DF2": [-4.5, -1.4, 0.8], "r²SCAN+rVV10": [-4.3, -1.2, 1.0], "optB88-vdW": [-5.3, -2.0, 0.3], "RPBE": [-5.7, -2.3, 0.0], "range": [1.4, 1.1, 1.0], "range_without_RPBE": [1.0, 0.8, 0.7]}}, "from_the_gas": {"about": "Of an ideal gas that is trapped at every collision, and then either leaves or takes this step, on 15 sites a nm². It assumes a free way to where the path begins, which may be a ready hole in the layer, so the real chance may be orders of magnitude lower.", "collisions_per_site_and_s_at_10_Pa": [12000.0, 11000.0, 10000.0], "log10_chance_per_collision_if_the_way_in_is_free": {"rev-vdW-DF2": [0.0, 0.0, 0.0], "r²SCAN+rVV10": [0.0, 0.0, 0.0], "optB88-vdW": [0.0, 0.0, 0.0], "RPBE": [-10.6, -9.5, -8.7], "range": [10.6, 9.5, 8.7], "range_without_RPBE": [0.0, 0.0, 0.0]}}}, "in_rev-vdW-DF2": {"apart": {"HCOOH*": "O to 2 Mo; C to 3 Mo; O to 1 Mo", "HCO*": "C to 3 Mo; O to 2 Mo", "OH*": "O to 3 Mo"}, "along_the_path": {"before": {"eV_against_the_top_on_the_structures_mesh": -0.26, "parting_C2–O4_Å": 1.48, "bonded": "O to 2 Mo; C to 3 Mo; O to 1 Mo"}, "top": {"eV_against_the_top_on_the_structures_mesh": 0.0, "parting_C2–O4_Å": 1.88, "bonded": "O to 2 Mo; C to 3 Mo; O to 1 Mo"}, "after": {"eV_against_the_top_on_the_structures_mesh": -1.41, "parting_C2–O4_Å": 2.79, "bonded": "O to 2 Mo (×2); C to 3 Mo"}}, "at_the_top": {"bonds_to_the_slab_Å": {"O1–Mo(s)": [2.14, 2.23], "C2–Mo(s)": [2.27, 2.42, 2.54], "O4–Mo(s)": [2.14]}, "own_bonds_Å": {"O1–C2": 1.37, "C2–H3": 1.11, "O4–H5": 0.98}, "bader_charge_e": -1.28, "bader_charges_e": {"O1": -1.13, "C2": 0.29, "H3": 0.04, "O4": -1.01, "H5": 0.53}, "work_function_eV": {"the_layer_alone": 3.34, "with_it": 3.39}, "wavenumbers_cm-1": "349i 134 188 256 308 379 435 476 618 744 970 1002 1247 2877 3576", "to_the_nearest_spectators_Å": ["O4–H(l) 2.28", "O1–H(l) 2.45", "C2–C(l) 2.94"], "structure_Å": "O1 0.00 0.00 1.51; C2 1.32 -0.34 1.62; H3 1.52 -0.77 2.62; O4 2.03 1.34 2.08; H5 1.26 1.80 2.45; Mo(s) 0.01 -1.32 -0.17; Mo(s) -0.86 1.29 -0.09; Mo(s) 2.73 -1.20 0.05; Mo(s) 1.95 1.46 -0.06; H(l) 2.81 2.91 3.53; H(l) -1.62 -0.34 3.32; C(l) 4.10 -1.20 2.06"}}, "notes": ["Some of the clean face's values are from a cell of another width."], "doubts": ["The barrier to getting through the layer from the gas has no estimate here, and may be what limits this step."], "run_times": ["a search for a fragment's layers with the learned potential PET-MAD (244 atoms): 8,285 s on 16 vCPUs (AMD EPYC).", "anneals by molecular dynamics, and relaxations with a learned potential, and not DFT (164 atoms): 132 s on one shared H100.", "relaxations with a learned potential, and not DFT (164 atoms): 2 s on one shared H100.", "rev-vdW-DF2 relaxation of a slab in our DFT code, 4 runs (164 atoms): 325 to 925 s each on 16 vCPUs (AMD EPYC).", "a run of our DFT code that needed more memory, 2 runs (164 to 169 atoms): 347 to 408 s each on 16 vCPUs (AMD EPYC, Intel Xeon).", "rev-vdW-DF2 single point on a slab in our DFT code, with a search for lower electronic states, 2 runs (164 to 169 atoms): 299 to 334 s each on 32 vCPUs (AMD EPYC).", "a search for a fragment's poses with the learned potential PET-MAD (105 atoms): 440 s on 16 vCPUs (AMD EPYC).", "a search for a step's saddles with the learned potential PET-MAD, 2 runs (105 to 169 atoms): 1,473 to 3,003 s each on 16 vCPUs (AMD EPYC, Intel Xeon).", "a search for a fragment's poses among spectators with the learned potential PET-MAD (169 atoms): 1,027 s on 16 vCPUs (Intel Xeon).", "rev-vdW-DF2 search for a saddle and its ends in our DFT code, with the learned potential PET-MAD choosing the steps (169 atoms): 2,497 s on 16 vCPUs (AMD EPYC).", "rev-vdW-DF2 single point on a slab in our DFT code, with a search for lower electronic states, 2 runs (164 atoms): 218 to 1,869 s each on 16 vCPUs (Intel Xeon).", "r²SCAN+rVV10 single point on a slab in our DFT code, with a search for lower electronic states, 2 runs (164 to 169 atoms): 378 to 633 s each on 16 vCPUs (AMD EPYC, Intel Xeon).", "optB88-vdW single point on a slab in our DFT code, with a search for lower electronic states, 2 runs (164 to 169 atoms): 138 to 149 s each on 16 vCPUs (AMD EPYC).", "RPBE single point on a slab in our DFT code, with a search for lower electronic states, 2 runs (164 to 169 atoms): 91 to 348 s each on 16 vCPUs (AMD EPYC, Intel Xeon).", "rev-vdW-DF2 force constants of an adsorbate by finite differences in our DFT code (169 atoms): 2,924 s on 16 vCPUs (Intel Xeon)."]}